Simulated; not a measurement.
{"series": "Ions by the loss of X from PClX, in the gas", "what_changes": "the ligand X", "about": "These values are gathered from the members' own records, and the series may have further members that aren't given here. A pair of members is compared in the methods that have both. The methods disagree on it if two put it in opposite orders, each by more than any stated margin, and it's otherwise too close to tell if one is within that margin. Signs are counted likewise. A percentage is null where the mean size is within the margin. Agreement between methods doesn't show that they're right.", "quantities": [{"quantity": "the threshold at 0 K of dissociative attachment, with the electron on what is lost, in eV", "methods_and_checks": ["A threshold is the least energy that an electron has to bring for the parts at rest, with no barrier or resonance calculated, and a negative one means that the step gives out energy. Single points in PySCF, in a triple-zeta basis with diffuse functions (quadruple zeta for CCSD(T)), on ωB97X-D3(BJ) structures, with a shared spin–orbit shift and, unless the value is vertical, zero-point energy. A member may never have been made. Each ion has the lowest form that any start reached. Other isomers weren't searched for, and may lie lower. Thresholds of attachment aren't checked against measurements."], "members": [{"member": "e⁻ + PHCl → PCl + H⁻ (X = H)", "ωB97M-V": 2.32, "PBE0-D3(BJ)": 2.38, "r²SCAN-D4": 2.31, "B2GP-PLYP-D3(BJ)": 2.45, "CCSD(T)": 2.3}, {"member": "e⁻ + PFCl → PCl + F⁻ (X = F)", "ωB97M-V": 1.59, "PBE0-D3(BJ)": 1.53, "r²SCAN-D4": 1.55, "B2GP-PLYP-D3(BJ)": 1.42, "CCSD(T)": 1.44}, {"member": "e⁻ + PCl2 → PCl + Cl⁻ (X = Cl)", "ωB97M-V": -0.19, "PBE0-D3(BJ)": -0.15, "r²SCAN-D4": -0.19, "B2GP-PLYP-D3(BJ)": -0.27, "CCSD(T)": -0.3}], "agreement": {"margin": 0.05, "all methods": {"on_each_member's_sign": {"agree": 3, "disagree": 0}, "on_each_pair's_order": {"agree": 3, "disagree": 0}}, "PBE0-D3(BJ) against ωB97M-V": {"on_each_member's_sign": {"agree": 3, "disagree": 0}, "on_each_pair's_order": {"agree": 3, "disagree": 0}, "mean_difference": 0.0133, "mean_absolute_difference_as_percent_of_the_mean_size": 3.9, "mean_absolute_difference_in_changes_between_members_as_percent_of_their_mean_size": 4.8}, "r²SCAN-D4 against ωB97M-V": {"on_each_member's_sign": {"agree": 3, "disagree": 0}, "on_each_pair's_order": {"agree": 3, "disagree": 0}, "mean_difference": -0.0167, "mean_absolute_difference_as_percent_of_the_mean_size": 1.2, "mean_absolute_difference_in_changes_between_members_as_percent_of_their_mean_size": 1.6}, "B2GP-PLYP-D3(BJ) against ωB97M-V": {"on_each_member's_sign": {"agree": 3, "disagree": 0}, "on_each_pair's_order": {"agree": 3, "disagree": 0}, "mean_difference": -0.04, "mean_absolute_difference_as_percent_of_the_mean_size": 9.3, "mean_absolute_difference_in_changes_between_members_as_percent_of_their_mean_size": 12.0}, "CCSD(T) against ωB97M-V": {"on_each_member's_sign": {"agree": 3, "disagree": 0}, "on_each_pair's_order": {"agree": 3, "disagree": 0}, "mean_difference": -0.0933, "mean_absolute_difference_as_percent_of_the_mean_size": 6.8, "mean_absolute_difference_in_changes_between_members_as_percent_of_their_mean_size": 5.2}}}, {"quantity": "the threshold at 0 K of dissociative ionisation, in eV", "methods_and_checks": ["A threshold is the least energy that an electron has to bring for the parts at rest, with no barrier or resonance calculated, and a negative one means that the step gives out energy. Single points in PySCF, in a triple-zeta basis with diffuse functions (quadruple zeta for CCSD(T)), on ωB97X-D3(BJ) structures, with a shared spin–orbit shift and, unless the value is vertical, zero-point energy. A member may never have been made. Each ion has the lowest form that any start reached. Other isomers weren't searched for, and may lie lower. The check that follows covers only the members that are marked as within it. On 16 measured thresholds of dissociative ionisation (of halomethanes, three hydrides and three carbonyls), ωB97M-V is off by a mean of 0.25 eV (2.1%), which passes the limit of 3% that was set beforehand, as do its trends."], "members": [{"member": "e⁻ + PHCl → PCl⁺ + H + 2 e⁻ (X = H)", "ωB97M-V": 12.11, "PBE0-D3(BJ)": 12.23, "r²SCAN-D4": 12.3, "B2GP-PLYP-D3(BJ)": 12.11, "CCSD(T)": 12.2}, {"member": "e⁻ + PFCl → PCl⁺ + F + 2 e⁻ (X = F)", "ωB97M-V": 13.96, "PBE0-D3(BJ)": 14.02, "r²SCAN-D4": 14.15, "B2GP-PLYP-D3(BJ)": 13.93, "CCSD(T)": 13.96}, {"member": "e⁻ + PCl2 → PCl⁺ + Cl + 2 e⁻ (X = Cl)", "ωB97M-V": 12.43, "PBE0-D3(BJ)": 12.64, "r²SCAN-D4": 12.69, "B2GP-PLYP-D3(BJ)": 12.39, "CCSD(T)": 12.4}], "agreement": {"margin": 0.05, "all methods": {"on_each_member's_sign": {"agree": 3, "disagree": 0}, "on_each_pair's_order": {"agree": 3, "disagree": 0}}, "PBE0-D3(BJ) against ωB97M-V": {"on_each_member's_sign": {"agree": 3, "disagree": 0}, "on_each_pair's_order": {"agree": 3, "disagree": 0}, "mean_difference": 0.13, "mean_absolute_difference_as_percent_of_the_mean_size": 1.0, "mean_absolute_difference_in_changes_between_members_as_percent_of_their_mean_size": 8.1}, "r²SCAN-D4 against ωB97M-V": {"on_each_member's_sign": {"agree": 3, "disagree": 0}, "on_each_pair's_order": {"agree": 3, "disagree": 0}, "mean_difference": 0.213, "mean_absolute_difference_as_percent_of_the_mean_size": 1.7, "mean_absolute_difference_in_changes_between_members_as_percent_of_their_mean_size": 3.8}, "B2GP-PLYP-D3(BJ) against ωB97M-V": {"on_each_member's_sign": {"agree": 3, "disagree": 0}, "on_each_pair's_order": {"agree": 3, "disagree": 0}, "mean_difference": -0.0233, "mean_absolute_difference_as_percent_of_the_mean_size": 0.2, "mean_absolute_difference_in_changes_between_members_as_percent_of_their_mean_size": 2.2}, "CCSD(T) against ωB97M-V": {"on_each_member's_sign": {"agree": 3, "disagree": 0}, "on_each_pair's_order": {"agree": 3, "disagree": 0}, "mean_difference": 0.02, "mean_absolute_difference_as_percent_of_the_mean_size": 0.3, "mean_absolute_difference_in_changes_between_members_as_percent_of_their_mean_size": 6.5}}}, {"quantity": "the threshold at 0 K of dissociative attachment, with the electron on what remains, in eV", "methods_and_checks": ["A threshold is the least energy that an electron has to bring for the parts at rest, with no barrier or resonance calculated, and a negative one means that the step gives out energy. Single points in PySCF, in a triple-zeta basis with diffuse functions (quadruple zeta for CCSD(T)), on ωB97X-D3(BJ) structures, with a shared spin–orbit shift and, unless the value is vertical, zero-point energy. A member may never have been made. Each ion has the lowest form that any start reached. Other isomers weren't searched for, and may lie lower. Thresholds of attachment aren't checked against measurements."], "members": [{"member": "e⁻ + PHCl → PCl⁻ + H (X = H)", "ωB97M-V": 1.9, "PBE0-D3(BJ)": 1.88, "r²SCAN-D4": 1.93, "B2GP-PLYP-D3(BJ)": 1.88, "CCSD(T)": 1.88}, {"member": "e⁻ + PFCl → PCl⁻ + F (X = F)", "ωB97M-V": 3.75, "PBE0-D3(BJ)": 3.67, "r²SCAN-D4": 3.78, "B2GP-PLYP-D3(BJ)": 3.7, "CCSD(T)": 3.65}, {"member": "e⁻ + PCl2 → PCl⁻ + Cl (X = Cl)", "ωB97M-V": 2.22, "PBE0-D3(BJ)": 2.29, "r²SCAN-D4": 2.32, "B2GP-PLYP-D3(BJ)": 2.17, "CCSD(T)": 2.09}], "agreement": {"margin": 0.05, "all methods": {"on_each_member's_sign": {"agree": 3, "disagree": 0}, "on_each_pair's_order": {"agree": 3, "disagree": 0}}, "PBE0-D3(BJ) against ωB97M-V": {"on_each_member's_sign": {"agree": 3, "disagree": 0}, "on_each_pair's_order": {"agree": 3, "disagree": 0}, "mean_difference": -0.01, "mean_absolute_difference_as_percent_of_the_mean_size": 2.2, "mean_absolute_difference_in_changes_between_members_as_percent_of_their_mean_size": 8.1}, "r²SCAN-D4 against ωB97M-V": {"on_each_member's_sign": {"agree": 3, "disagree": 0}, "on_each_pair's_order": {"agree": 3, "disagree": 0}, "mean_difference": 0.0533, "mean_absolute_difference_as_percent_of_the_mean_size": 2.0, "mean_absolute_difference_in_changes_between_members_as_percent_of_their_mean_size": 3.8}, "B2GP-PLYP-D3(BJ) against ωB97M-V": {"on_each_member's_sign": {"agree": 3, "disagree": 0}, "on_each_pair's_order": {"agree": 3, "disagree": 0}, "mean_difference": -0.04, "mean_absolute_difference_as_percent_of_the_mean_size": 1.5, "mean_absolute_difference_in_changes_between_members_as_percent_of_their_mean_size": 1.6}, "CCSD(T) against ωB97M-V": {"on_each_member's_sign": {"agree": 3, "disagree": 0}, "on_each_pair's_order": {"agree": 3, "disagree": 0}, "mean_difference": -0.0833, "mean_absolute_difference_as_percent_of_the_mean_size": 3.2, "mean_absolute_difference_in_changes_between_members_as_percent_of_their_mean_size": 5.9}}}]}